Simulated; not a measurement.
{"material": "amorphous SiO₂/largely crystalline HfO₂ with an oxide layer of 75% Sr and 25% Ho", "family": "dipole layers between amorphous silica and largely crystalline hafnia", "design": {"dopant": "Sr", "codopant": "Ho", "share": 25}, "added_cations_1e14_per_cm2": {"Ho": 1.81, "Sr": 5.44}, "method": "Learned potentials made this structure. NEP89 quenched the two films, and PET-MAD relaxed them, and then, with every mass set to 25 u, melted the middle of the stack at 5000 K, held it at 3200 K for 4.5 ps, cooled it to 1400 K in 9 ps and then to 100 K, and relaxed it. r²SCAN in our DFT code at 500 eV (PAW, Γ point, dipole correction) then relaxed it for up to 12 steps, towards 0.12 eV/Å. Atoms tagged 0 stayed where the potentials put them, and those tagged 2 moved as one body. The undoped stacks' and crystalline oxides' values were calculated beforehand in our DFT code, with the same PAW files. A threshold shift is the vacuum step of a blank, which is the same stack with a layer of HfO₂, less this stack's. The learned potential is poor for open 4f shells, so it melted Y in place of Ho, and only the DFT relaxation tells the two apart. There Ho is trivalent, with its 4f electrons held in the core, so their levels are left out of the gap.", "check_against_measurements": "This method missed its check: for six elements, differences between mean shifts were 0.32 V off, where 0.25 was allowed and predicting no change gives 0.44. That supports a large change's direction, and not its size. The other quantities are unchecked. No measured shift was compared for Ho. Measured with Sr alone, in other stacks: the most negative of five caps of unknown dose (Kirsch et al., Applied Physics Letters, 2008), whose shifts were 0.25 to 0.6 V in size (Sivasubramani et al., VLSI Symposium 2007).", "limits": "There is no silicon channel, gate metal or fixed charge, and the layer was put at the interface by hand. The potentials have no explicit long-range electrostatics. PET-MAD's energies favour large dipoles more than r²SCAN's do, so it probably exaggerates differences between layers. The slab's free faces can set its gap. The melt's height is fixed by an assumed volume for each oxide, which the added thickness mostly repeats.", "note": "This is one small glass. Its step scatters from glass to glass by 0.6 to 1.2 V, depending on the layer, so only the mean of many is a prediction. A state's shares are as our DFT code divides it among the atoms, and another division would give other shares.", "caution": "Some of these results are doubtful; see the notes after them.", "zero_of_the_shifts": "The blank only adds HfO₂ to HfO₂, which should shift nothing, yet its vacuum step lies 0.26 ± 0.05 V from that of the stack with no layer, for an unknown cause. So the zero of these shifts is unsure by about that much, and those from the blank were mostly more negative than the measured ones.", "threshold_shift_of_all_cells_V": {"mean": -0.954, "standard_error": 0.081, "cells": 128, "mean_from_the_stack_with_no_layer": -0.689}, "r2SCAN": {"vacuum_step_hafnia_less_silica_eV": -0.299, "slab_gap_eV": 3.823, "highest_filled_state_shares": {"O": 0.93, "Si": 0.0, "Hf": 0.01, "Sr": 0.04, "Ho": 0.02}, "lowest_empty_state_shares": {"O": 0.7, "Si": 0.19, "Hf": 0.02, "Sr": 0.08, "Ho": 0.01}, "threshold_shift_V": -1.323, "largest_force_left_eV_per_angstrom": 0.168, "dopants": {"Ho": {"effective_coordination_number": 4.24, "oxygen_bond_angstrom": 2.154, "share_of_its_oxygens_on_Si": 0.0, "share_of_its_oxygens_on_Hf": 0.62}, "Sr": {"effective_coordination_number": 4.65, "oxygen_bond_angstrom": 2.506, "share_of_its_oxygens_on_Si": 0.4, "share_of_its_oxygens_on_Hf": 0.55}}, "Si_O_Si_bridges": 45, "oxygens_on_one_Si": 6, "O_O_bonds": 0}, "structure_from_the_learned_potentials": {"cell_angstrom": [10.5, 10.5, 29.0], "elements": "O Si O Si O O O Si Si Si Si O O O O O O O Si O O O O O O O O Si Si O O O Si Si Si Si O O O O O Si O Si Si O O Si O O O Si Si Si O O Si O O O O O O O O O O Si Si O O Si O O O O Hf O Hf O Hf O O O O O O O Hf O O O O Hf O Hf Hf Hf Hf Hf O O O O O O O O Hf Hf O O O O O O O O Hf Hf O O Hf O Hf O O Hf O Hf O Hf O O Hf O Hf O Hf Hf O Hf O O Sr O O O O Sr O O Sr O Sr Ho Sr Ho O O Sr", "tags": "11100011011101111000110011011101001011001111000111100000000100000100000112211211111112122112122122112222121111211122211212222222211211212212112211111111111111111", "positions_angstrom": [[8.712, 4.06, 11.694], [2.766, 2.07, 12.377], [7.178, 2.443, 10.045], [8.991, 2.382, 6.416], [5.299, 9.043, 7.315], [9.316, 6.219, 5.33], [1.537, 1.29, 13.192], [7.896, 1.249, 15.183], [4.609, 7.704, 7.898], [1.996, 4.879, 11.407], [5.871, 1.732, 12.684], [1.355, 10.42, 10.112], [9.418, 9.768, 7.677], [9.385, 1.143, 14.371], [7.209, 5.096, 9.881], [2.944, 6.229, 11.46], [4.343, 5.167, 9.617], [3.86, 3.095, 8.203], [1.38, 1.75, 6.775], [6.755, 5.609, 5.322], [2.512, 3.686, 12.402], [4.472, 7.704, 9.521], [10.026, 8.776, 5.329], [5.055, 3.831, 6.064], [6.241, 3.348, 12.138], [10.01, 0.038, 12.055], [8.08, 2.36, 7.77], [4.394, 6.465, 10.626], [9.508, 5.521, 11.53], [7.732, 6.096, 16.27], [10.437, 7.407, 7.528], [7.924, 2.59, 16.11], [5.292, 5.45, 5.996], [2.692, 6.386, 6.347], [2.573, 0.818, 9.493], [8.342, 5.941, 8.956], [5.535, 6.711, 11.688], [9.661, 5.772, 9.898], [0.071, 2.704, 6.688], [8.96, 0.892, 5.711], [1.964, 4.302, 9.874], [10.274, 10.36, 10.475], [0.562, 5.315, 12.018], [0.133, 0.366, 13.556], [9.948, 10.167, 6.179], [8.339, 5.241, 7.515], [8.464, 3.611, 5.497], [7.772, 1.376, 9.024], [9.132, 0.774, 9.732], [0.457, 9.514, 14.335], [6.151, 0.5, 11.758], [4.161, 2.634, 6.681], [5.199, 0.071, 7.83], [8.218, 5.172, 5.896], [0.951, 0.298, 6.177], [2.693, 2.35, 6.009], [10.4, 7.28, 5.897], [2.547, 5.174, 7.44], [3.906, 0.121, 8.808], [9.983, 8.809, 10.037], [8.208, 7.57, 8.796], [5.4, 6.366, 7.363], [3.919, 6.022, 5.313], [6.625, 0.3, 8.538], [1.715, 1.569, 8.338], [2.99, 1.668, 10.813], [4.995, 1.237, 6.704], [9.597, 8.398, 8.527], [3.162, 4.442, 8.768], [3.12, 7.67, 7.241], [1.366, 6.71, 5.495], [7.304, 3.774, 10.905], [3.028, 6.394, 19.719], [1.949, 9.816, 23.683], [1.95, 6.318, 23.687], [0.229, 4.526, 18.023], [4.18, 4.636, 19.556], [1.947, 2.815, 23.683], [6.932, 10.016, 18.347], [2.782, 8.154, 17.933], [4.174, 1.081, 19.496], [8.28, 6.391, 19.648], [5.513, 2.854, 19.808], [5.548, 6.345, 20.018], [7.824, 1.422, 18.603], [4.354, 4.568, 21.674], [8.033, 8.267, 17.927], [9.604, 4.573, 21.672], [3.1, 8.066, 23.259], [1.584, 6.157, 16.14], [0.322, 9.796, 20.032], [9.607, 8.066, 21.674], [5.561, 8.053, 17.891], [3.096, 1.066, 23.256], [6.875, 1.068, 21.87], [1.578, 6.418, 18.126], [0.514, 9.816, 22.154], [5.765, 6.317, 22.158], [4.221, 8.039, 19.5], [9.396, 8.095, 19.502], [9.6, 1.072, 21.671], [1.629, 4.568, 21.869], [9.64, 9.82, 23.622], [9.638, 2.82, 23.623], [5.113, 3.034, 16.18], [9.642, 6.318, 23.629], [8.321, 9.813, 19.843], [0.242, 8.161, 17.963], [1.626, 9.786, 18.446], [9.475, 4.685, 19.574], [6.879, 4.569, 21.868], [2.959, 2.762, 19.656], [10.447, 2.828, 19.995], [0.278, 6.341, 19.942], [4.35, 1.067, 21.673], [7.201, 6.317, 23.686], [4.391, 9.818, 23.631], [2.778, 0.903, 17.911], [6.442, 2.875, 17.672], [8.346, 1.068, 23.255], [3.053, 9.802, 19.865], [4.391, 6.315, 23.627], [8.35, 8.067, 23.258], [1.634, 8.067, 21.868], [3.096, 4.565, 23.258], [7.198, 2.82, 23.685], [6.881, 8.066, 21.869], [5.761, 2.819, 22.157], [7.2, 9.816, 23.684], [9.499, 1.006, 19.571], [0.286, 0.995, 18.039], [5.762, 9.816, 22.158], [7.927, 4.25, 18.355], [5.595, 9.836, 19.955], [0.511, 2.818, 22.154], [7.582, 10.44, 16.137], [8.348, 4.568, 23.257], [1.625, 1.067, 21.867], [1.599, 2.751, 18.085], [0.513, 6.318, 22.158], [5.404, 4.87, 17.901], [6.945, 6.303, 18.107], [4.356, 8.073, 21.676], [4.388, 2.817, 23.626], [8.925, 8.379, 15.603], [8.715, 6.59, 12.391], [3.756, 9.316, 15.015], [6.682, 1.519, 14.102], [6.95, 8.135, 14.182], [9.531, 4.383, 16.017], [4.217, 1.853, 13.132], [5.433, 0.936, 17.865], [7.079, 8.72, 11.896], [2.762, 4.631, 18.062], [2.231, 7.704, 14.341], [3.608, 4.618, 16.057], [3.765, 1.101, 15.624], [5.346, 8.16, 15.584], [2.023, 2.939, 16.187], [4.467, 6.284, 14.944], [6.592, 5.739, 13.668]]}, "structure_after_r2SCAN": {"cell_angstrom": [10.5, 10.5, 29.0], "elements": "O Si O Si O O O Si Si Si Si O O O O O O O Si O O O O O O O O Si Si O O O Si Si Si Si O O O O O Si O Si Si O O Si O O O Si Si Si O O Si O O O O O O O O O O Si Si O O Si O O O O Hf O Hf O Hf O O O O O O O Hf O O O O Hf O Hf Hf Hf Hf Hf O O O O O O O O Hf Hf O O O O O O O O Hf Hf O O Hf O Hf O O Hf O Hf O Hf O O Hf O Hf O Hf Hf O Hf O O Sr O O O O Sr O O Sr O Sr Ho Sr Ho O O Sr", "tags": "11100011011101111000110011011101001011001111000111100000000100000100000112211211111112122112122122112222121111211122211212222222211211212212112211111111111111111", "positions_angstrom": [[8.696, 4.233, 11.746], [2.901, 2.229, 12.227], [7.396, 2.518, 10.056], [8.991, 2.382, 6.416], [5.299, 9.043, 7.315], [9.316, 6.219, 5.33], [1.649, 1.499, 12.969], [8.152, 1.605, 14.839], [4.609, 7.704, 7.898], [2.045, 4.982, 11.359], [5.966, 1.83, 12.453], [1.434, 10.409, 10.11], [9.418, 9.768, 7.677], [9.63, 1.548, 14.057], [7.203, 5.15, 9.845], [2.942, 6.362, 11.373], [4.344, 5.174, 9.604], [3.86, 3.095, 8.203], [1.38, 1.75, 6.775], [6.755, 5.609, 5.322], [2.703, 3.852, 12.327], [4.507, 7.732, 9.51], [10.026, 8.776, 5.329], [5.055, 3.831, 6.064], [6.218, 3.46, 11.984], [10.107, 0.099, 11.981], [8.08, 2.36, 7.77], [4.439, 6.482, 10.6], [9.569, 5.633, 11.507], [8.083, 6.34, 15.845], [10.437, 7.407, 7.528], [8.177, 3.026, 15.62], [5.292, 5.45, 5.996], [2.692, 6.386, 6.347], [2.6, 0.843, 9.47], [8.342, 5.941, 8.956], [5.609, 6.685, 11.618], [9.687, 5.78, 9.864], [0.071, 2.704, 6.688], [8.96, 0.892, 5.711], [1.943, 4.361, 9.85], [10.337, 10.36, 10.424], [0.604, 5.325, 12.012], [0.303, 0.604, 13.395], [9.948, 10.167, 6.179], [8.339, 5.241, 7.515], [8.464, 3.611, 5.497], [7.796, 1.373, 9.031], [9.164, 0.731, 9.68], [0.649, 9.813, 14.243], [6.194, 0.609, 11.494], [4.161, 2.634, 6.681], [5.199, 0.071, 7.83], [8.218, 5.172, 5.896], [0.951, 0.298, 6.177], [2.693, 2.35, 6.009], [10.4, 7.28, 5.897], [2.547, 5.174, 7.44], [3.906, 0.121, 8.808], [10.055, 8.799, 10.011], [8.208, 7.57, 8.796], [5.4, 6.366, 7.363], [3.919, 6.022, 5.313], [6.625, 0.3, 8.538], [1.715, 1.569, 8.338], [3.042, 1.821, 10.668], [4.995, 1.237, 6.704], [9.597, 8.398, 8.527], [3.162, 4.442, 8.768], [3.12, 7.67, 7.241], [1.366, 6.71, 5.495], [7.35, 3.87, 10.878], [3.331, 6.826, 19.126], [2.302, 10.254, 23.106], [2.303, 6.756, 23.111], [0.463, 4.924, 17.438], [4.466, 5.062, 18.994], [2.3, 3.253, 23.107], [7.236, 10.405, 17.816], [3.093, 8.56, 17.302], [4.474, 1.509, 18.963], [8.624, 6.806, 19.171], [5.799, 3.273, 19.243], [5.864, 6.781, 19.453], [8.093, 1.864, 18.106], [4.707, 5.006, 21.097], [8.311, 8.604, 17.444], [9.956, 5.012, 21.096], [3.452, 8.505, 22.682], [1.727, 6.465, 15.566], [0.646, 10.22, 19.453], [9.96, 8.504, 21.098], [5.86, 8.533, 17.384], [3.449, 1.504, 22.68], [7.228, 1.507, 21.294], [1.854, 6.835, 17.563], [0.866, 10.254, 21.577], [6.117, 6.756, 21.582], [4.516, 8.475, 18.944], [9.719, 8.506, 18.954], [9.953, 1.51, 21.094], [1.982, 5.006, 21.292], [9.993, 10.258, 23.045], [9.991, 3.258, 23.047], [5.38, 3.498, 15.625], [9.995, 6.756, 23.053], [8.648, 10.229, 19.274], [0.541, 8.566, 17.398], [1.907, 10.194, 17.856], [9.771, 5.1, 19.017], [7.232, 5.007, 21.291], [3.255, 3.21, 19.146], [10.822, 3.243, 19.396], [0.621, 6.754, 19.354], [4.703, 1.505, 21.097], [7.554, 6.755, 23.11], [4.744, 10.257, 23.055], [3.032, 1.373, 17.426], [6.728, 3.324, 17.173], [8.698, 1.506, 22.679], [3.346, 10.204, 19.268], [4.744, 6.753, 23.05], [8.703, 8.505, 22.681], [1.987, 8.505, 21.291], [3.449, 5.003, 22.681], [7.55, 3.258, 23.108], [7.234, 8.504, 21.293], [6.113, 3.257, 21.581], [7.553, 10.254, 23.108], [9.786, 1.426, 19.004], [0.547, 1.395, 17.46], [6.115, 10.255, 21.582], [8.105, 4.648, 18.03], [5.892, 10.285, 19.419], [0.864, 3.256, 21.578], [7.934, 10.794, 15.782], [8.701, 5.006, 22.68], [1.978, 1.505, 21.29], [1.832, 3.17, 17.638], [0.866, 6.757, 21.581], [5.667, 5.303, 17.356], [7.264, 6.673, 17.65], [4.709, 8.511, 21.1], [4.74, 3.255, 23.049], [9.122, 8.551, 15.149], [8.889, 6.782, 12.345], [3.946, 9.725, 14.453], [6.874, 1.642, 13.8], [7.039, 8.386, 13.904], [10.308, 4.604, 15.206], [4.345, 1.95, 12.913], [5.713, 1.354, 17.314], [7.0, 8.799, 11.651], [3.015, 5.029, 17.516], [2.41, 8.074, 13.88], [3.759, 4.927, 15.515], [4.132, 1.425, 15.309], [5.396, 8.504, 15.2], [2.116, 3.364, 15.666], [4.574, 6.661, 14.568], [6.795, 5.861, 13.707]]}, "notes_on_the_results": {"known_limit": "Where our DFT code holds a lanthanide's 4f shell in the core, it uses pslibrary's PAW files with an added f projector. That projector was set by agreement with VASP, so a repeat in VASP isn't wholly independent. "}, "run_times": ["melt and quench of 2 cells with the learned potential PET-MAD, 64 runs (161 atoms): 2,515 to 6,656 s each on 4 vCPUs (AMD EPYC, Intel Xeon).", "r²SCAN relaxation in our DFT code, 128 runs (161 atoms): 128 to 1,848 s each on 16 vCPUs (AMD EPYC, Intel Xeon).", "HSE06 single point in our DFT code, 4 runs (161 atoms): 502 to 836 s each on 16 vCPUs (AMD EPYC, Intel Xeon)."]}